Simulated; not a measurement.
{"formula": "K2AgMoBr6", "space_group": "R-3m", "property": "Bader charges", "method": {"name": "r²SCAN+U+rVV10 (U = 2.7 eV on Mo), with Bader's analysis of the density", "program": "our DFT code", "known_error": "In our tests on over 100 crystals, our DFT code's and VASP's mean charges of an element differed by 0.01 e in the median, and by about 0.3 e at most, in perchlorates, where our DFT code's match a calculation with all the electrons."}, "notes": ["A Bader charge is not an oxidation state: in a salt it's usually smaller, and in an alloy it also counts how the atoms share the space.", "Our own script averages the atoms' charges, and gives any maximum of the density on a bond between two like atoms of a non-metal or metalloid to those atoms.", "The remaining notes are on the crystal's structure and ground state.", "r²SCAN+U+rVV10 can choose the wrong magnetic order, or give one to a crystal that really has none."], "caution": "The crystal's structure or ground state is in some doubt; see the notes after the results.", "structure": {"cell": {"a": 7.456, "c": 38.832}, "sites": [["K", "6c", 0, 0, 0.1274], ["K", "6c", 0, 0, 0.3022], ["Ag", "6c", 0, 0, 0.4168], ["Mo", "3a", 0, 0, 0], ["Mo", "3b", 0, 0, 0.5], ["Br", "18h", 0.1637, 0.8363, 0.0394], ["Br", "18h", 0.1691, 0.8309, 0.462]], "relaxed_in": "r²SCAN+U+rVV10 (U = 2.7 eV on Mo)", "starting_structure": "a calculated one from the Alexandria database"}, "values": {"mean_charges_e": {"K": 0.89, "Ag": 0.54, "Mo": 1.51, "Br": -0.64}, "mean_basin_volumes_Å3": {"K": 24.8, "Ag": 18.6, "Mo": 15.0, "Br": 37.6}}, "ground_state": {"method": "r²SCAN+U+rVV10", "program": "our DFT code", "energy_above_hull_meV_per_atom": 30, "magnetic_order": "antiferromagnetic"}, "notes_on_the_results": {"notes": ["The remaining notes are on the crystal's structure and ground state.", "The gap in r²SCAN+U+rVV10 may be too narrow, but a U on Mo or W can also open a gap in a crystal that is really a metal."]}, "run_times": {"this_property": ["Our DFT code, r²SCAN+U+rVV10 single point with Bader charges (40 atoms, 32 k-points, spin-polarised): 2.4 min on 16 vCPUs (Intel Xeon)."]}}